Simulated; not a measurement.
{"formula": "Zr2CrCo3", "space_group": "R-3m", "property": "magnetocrystalline anisotropy and orbital moments", "method": {"name": "r²SCAN with spin–orbit coupling, in the projected form, by second variation, summed by tetrahedra, without the spins' canting", "program": "dft", "known_error": "On 20 ferromagnetic metals in our tests, given their measured structures and orders, it had the measured easy direction for 16 and the anisotropy constant within a factor of two for 10, but another order can reverse its sign. r²SCAN has no unique form for spins that can tilt. On 60 random magnets with small cells, in the DFT code but with smearing, older PAW data and coarser k-meshes, the spin–orbit part in its multicollinear form, which we trust less, differed from the projected form's by a median of 21%, and had the other sign for 6."}, "notes": ["The anisotropy field is 2K/M, the magnetic hardness is √(K/μ₀M²), and the bound on the energy product is for a coercivity as large as that field.", "The anisotropy is for 0 K, and includes the dipolar energy. We haven't tested the orbital moments against measurements.", "The remaining notes are on the crystal's structure and ground state.", "r²SCAN puts the magnetic metals Cr, Fe and Co too low in energy beside many of their compounds, so one that has been made can seem unstable, most of all where that element is among its competing phases.", "r²SCAN can give a metal moments that are too large, or that the real one lacks, and can choose the wrong order."], "structure": {"cell": {"a": 4.973, "c": 12.175}, "sites": [["Zr", "6c", 0, 0, 0.3748], ["Cr", "3a", 0, 0, 0], ["Co", "9d", 0.5, 0, 0.5]], "relaxed_in": "r²SCAN", "starting_structure": "a calculated one from the Alexandria database"}, "values": {"anisotropy_constant_MJ_per_m3": 1.25, "anisotropy_energy_meV_per_magnetic_atom": 0.17, "easy_axis": "c", "direction_is_clear_of_the_k_point_error": true, "anisotropy_field_T": 4.7, "magnetic_hardness_parameter": 1.88, "bound_on_the_energy_product_kJ_per_m3": 88, "spin_magnetisation_T": 0.67, "orbital_moments_μB": {"spins along c": {"Zr": -0.02, "Cr": -0.025, "Co": 0.084}, "spins along a": {"Zr": -0.018, "Cr": -0.007, "Co": 0.077}}}, "ground_state": {"method": "r²SCAN", "program": "dft", "energy_above_hull_meV_per_atom": 107, "magnetic_order": "ferromagnetic"}, "notes_on_the_results": {"notes": ["Spin–orbit coupling is added to the collinear state by second variation. In r²SCAN the spin moments within atomic spheres are Zr −0.41, Cr 2.24, Co 1.42 μB. The magnetic atoms are taken to be those of Cr and Co.", "The easy axis is c. Spins at right angles to it, along a, cost 0.169 meV per magnetic atom more, so K = 1.25 MJ/m³, to within about 0.04 from the k-points and how they are summed.", "In meV per magnetic atom, the energy along a less that along c is made of +0.156 from spin–orbit coupling in second variation with smearing, +0.001 from removing the smearing and +0.012 from the dipolar fields between the atoms (without a sample's shape). Half the change in each element's spin–orbit energy is Zr +0.034, Cr −0.024, Co +0.145. That splits what two elements cause together equally between them, and would add up to the first part if second order were exact.", "Orbital moments are means over a site's atoms, projected on orthogonalised (Löwdin) atomic orbitals, in second variation, and positive where parallel to the atom's spin.", "The dipolar part is summed over the spin density of the run without spin–orbit coupling. It leaves out each atom's field on itself, taking an atom to be all the points that lie nearest to it.", "In its projected form, r²SCAN sees the spin density only along the direction that is being tested, so a tilt of the spins away from that direction has no exchange field. Symmetry lets the spins cant when they lie along some of these directions. The projected form leaves out the energy of that canting, which can exceed the whole anisotropy, and reverse its sign.", "The finest k-mesh has 3,456 points. The directions' energies are summed on it by tetrahedra, which have no smearing but converge more slowly with the k-mesh. The density, the spin and orbital moments and the elements' shares have a Gaussian smearing of 0.1 eV. The PAW data and the cutoff, of 561 eV, are the defaults of the DFT code."]}, "run_times": {"this_property": ["r²SCAN single point (6 atoms, 432 k-points, spin-polarised): 28 s on 4 vCPUs (Intel Xeon).", "NumPy and SciPy, dipolar sum over the spin density: 5 s on 4 vCPUs (Intel Xeon).", "r²SCAN single point with force-theorem magnetic anisotropy, continued from the converged state (6 atoms, 432 k-points, 3,456-point k-mesh for the non-self-consistent bands, spin-polarised): 4.3 min on 4 vCPUs (Intel Xeon).", "Together these used 20 vCPU-minutes."]}}